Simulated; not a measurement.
{"formula": "Ir", "space_group": "Fm-3m", "property": "a first look at the mean thermal expansion and, from orthorhombic up, each axis's", "method": {"name": "quasi-harmonic phonons in a learned potential, starting from the crystal as relaxed in r²SCAN", "program": "the learned potential PET-MAD", "settings": {"potential": "PET-MAD"}, "run_in": "PET-MAD", "by_quantity": ["bulk modulus: PET-MAD, Reuss's bound at 300 K, on a structure that the potential relaxed and DFT didn't", "Grüneisen parameter, linear thermal expansion: PET-MAD, quasi-harmonic to first order, on a structure that the potential relaxed and DFT didn't, at 300 K", "heat capacity: PET-MAD, quasi-harmonic to first order, at constant pressure, on a structure that the potential relaxed and DFT didn't, at 300 K", "mean linear thermal expansion: PET-MAD, quasi-harmonic to first order, on a structure that the potential relaxed and DFT didn't"], "in_general": "The potential, not DFT, relaxes the crystal, whose phonons are calculated with it pulled and pushed. Grüneisen's relation gives the expansion, at the volume of 0 K. A potential's phonons can change erratically with strain. Which axis expands most is often wrong. The potential gives the forces and stresses. Our own scripts relax the crystal and take its compliance and force constants by finite differences, phonopy interpolates those, and the scripts sum over the modes.", "caveats": ["This first-order formula was chosen here over the full quasi-harmonic one because it matched measured expansions better, and this crystal may have been among those compared."]}, "values": {"mean_linear_thermal_expansion_at_300_K_by_a_learned_potential_in_10⁻⁶/K": 7.5, "mean_linear_thermal_expansion_from_300_to_1000_K_by_a_learned_potential_in_10⁻⁶/K": 7.7, "mean_Grüneisen_parameter_at_300_K_by_a_learned_potential": 2.23, "thermal_pressure_coefficient_at_300_K_by_a_learned_potential_in_MPa/K": 6.23, "Reuss_bulk_modulus_at_300_K_by_a_learned_potential_in_GPa": "271.2 (and 277.0 at 0 K without vibrations)", "heat_capacity_at_constant_pressure_at_300_K_by_a_learned_potential_in_J/(K·mol_of_atoms)": 24.5, "thermal_expansion_along_a_at_300_K_by_a_learned_potential_in_10⁻⁶/K": 7.5, "thermal_expansion_along_b_at_300_K_by_a_learned_potential_in_10⁻⁶/K": 7.5, "thermal_expansion_along_c_at_300_K_by_a_learned_potential_in_10⁻⁶/K": 7.5}, "structure": {"cell": {"a": 3.844}, "sites": [["Ir", "4a", 0, 0, 0]], "relaxed_in": "r²SCAN", "starting_structure": "a measured one from the Crystallography Open Database"}, "notes_on_the_results": {"notes": ["Thermal expansion, quasi-harmonic to first order, in the learned potential PET-MAD, which learned r²SCAN. The potential itself relaxed the crystal, to 14.30 Å³ per atom, and every value here is for that structure, which DFT didn't relax. The phonons are on a dense mesh, with the crystal pulled and pushed a little. It leaves out electrons, spins, defects, melting and other changes of phase, and any anharmonicity beyond the modes' shift with strain.", "At 300 K the mean linear coefficient is 7.5 × 10⁻⁶/K. The mean coefficient is 5.7 at 100 K, 7.2 at 200 K, 7.7 at 400 K, 7.7 at 500 K, 7.8 at 700 K, 7.8 at 1000 K and 7.8 at 1300 K, and averages 7.7 from 300 to 1000 K. The modes and the stiffness are kept as at 0 K, so a real crystal's coefficient usually rises further when hot.", "At 300 K the coefficient is the mean Grüneisen parameter, 2.23, times the heat capacity, 2.79 J/(K cm³), over three times the bulk modulus, 275.2 GPa by Reuss's bound, all at the volume that zero-point motion gives at 0 K. The first two multiply to the thermal pressure coefficient, by which the pressure rises at fixed volume: 6.23 MPa/K.", "The lowest third of the modes, at 100 cm⁻¹ on average, have a Grüneisen parameter of 1.81, and add 2.1 × 10⁻⁶/K to the mean coefficient. For the middle third (128 cm⁻¹) those are 2.30 and 2.6, and for the highest (165 cm⁻¹) 2.59 and 2.9.", "Zero-point motion changes the static crystal's volume by +0.23%, and warming to 300 K by a further +0.50%. That takes the bulk modulus from the static crystal's 277.0 GPa to 271.2. The heat capacity at 300 K is 24.1 J/(K·mol of atoms) at constant volume, and 24.5 at constant pressure."]}, "run_times": {"this_calculation": ["The learned potential PET-MAD, relaxation (1 atom): 11 s on 4 vCPUs (AMD EPYC).", "The learned potential PET-MAD, relaxation, and quasi-harmonic phonons in supercells (1-atom unit cell): 33 s on 4 vCPUs (AMD EPYC).", "Together these used 2.9 vCPU-minutes."]}}